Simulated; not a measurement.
{"formula": "BiCuOSe", "space_group": "P4/nmm", "property": "sound speeds, the Debye temperature, and rough estimates of the thermal conductivity", "method": {"name": "Christoffel's equation for sound, starting from the crystal as relaxed in LAK", "program": "VASP 6.6.1", "run_in": "LAK", "by_quantity": ["Debye temperature, longitudinal speed of sound, transverse speed of sound: LAK, from the elastic constants"], "in_general": "The elastic constants, from strained cells in the ground state's own method, give the speeds and the Debye temperature. Cahill's model gives the conductivity of a glass, and Slack's formula a rough one for the crystal, with no scattering calculated and the anharmonicity guessed from Poisson's ratio. In our test on 51 measured crystals, with r²SCAN's elastic constants, Slack's was typically off by a factor of 2.6, either way. The ground state's own program gives the stresses. Our own scripts fit the elastic constants to them, and apply the published formulas."}, "values": {"longitudinal_sound_speed_of_a_polycrystal_in_km/s": 3.53, "shear_sound_speed_of_a_polycrystal_in_km/s": 1.7, "Debye_mean_of_the_sound_speeds_in_km/s": 1.86, "highest_sound_speed_in_any_direction_in_km/s": 4.04, "lowest_sound_speed_in_any_direction_in_km/s": 1.26, "acoustic_impedance_of_a_polycrystal_in_MRayl": 29.2, "Debye_temperature_from_the_elastic_constants_in_K": 209, "least_lattice_thermal_conductivity_at_300_K_by_Cahill's_model_in_W/(m_K)": 0.53, "lattice_thermal_conductivity_at_300_K_by_Slack's_formula_in_W/(m_K)": 1.2}, "structure": {"origin_choice": 2, "cell": {"a": 3.981, "c": 9.301}, "sites": [["Bi", "2c", 0.25, 0.25, 0.3645], ["Cu", "2a", 0.75, 0.25, 0], ["O", "2b", 0.75, 0.25, 0.5], ["Se", "2c", 0.25, 0.25, 0.8298]], "relaxed_in": "LAK", "starting_structure": "a calculated one from the Materials Project"}, "notes_on_the_results": {"notes": ["Sound, from the elastic constants by VASP's LAK: in a polycrystal 3.53 km/s lengthwise and 1.70 in shear, from a bulk modulus of 71.4 GPa, a shear modulus of 23.9 GPa and a density of 8.28 g/cm³. Its acoustic impedance is 29.2 MRayl.", "The three waves' speeds in km/s are 4.04, 2.11 and 1.26 along a; 3.30, 1.26 and 1.26 along c. Over all directions they range from 1.26 to 4.04.", "Debye temperature: 209 K, from a mean speed of 1.86 km/s, which is over the single crystal's directions and weights the slowest waves most.", "Cahill's model gives 0.53 W/(m K) at 300 K for the conductivity that its lattice would have as a glass, which is roughly the least that it could have.", "Slack's formula gives 1.2 W/(m K) at 300 K, for 8 atoms in the primitive cell and a Grüneisen parameter of 2.13, which is only guessed from Poisson's ratio, 0.35. No scattering of phonons was calculated."]}, "run_times": {"this_calculation": ["The learned potential PET-OMat, finite-difference Hessian to precondition DFT's relaxation, 5 runs (8 atoms): 7 to 9 s each on 4 vCPUs, summing to 42 s.", "VASP, LAK relaxation in a fixed cell for the elastic constants, 4 runs (8 atoms, 2,312 k-points): from 10 min (3 steps) to 73 min (8 steps) on 32 vCPUs, summing to 2.4 h.", "VASP, LAK relaxation in a fixed cell for the elastic constants (8 atoms, 2,312 k-points, 2 steps): 8.7 min on 16 vCPUs (AMD EPYC).", "VASP, LAK single point for the elastic constants (8 atoms, 2,312 k-points): 6.2 min on 16 vCPUs (AMD EPYC).", "Together these used 80 vCPU-hours."]}}